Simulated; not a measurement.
{"formula": "Cs2PaI5Cl", "space_group": "I4mm", "property": "altermagnetism and spin splitting", "method": {"name": "r²SCAN+rVV10", "program": "dft", "known_error": "Its classing of a given order agreed with a second analysis for all 137 antiferromagnets in our tests, so it is as sure as the calculated order and structure."}, "notes": ["These values belong to the calculated collinear order, which may well not be the real one, and another order would have others.", "In the calculated order, spins are opposed in half of the Pa–Pa pairs at 8.23 Å and in all at 8.41 Å. The real crystal's pattern can be another.", "The values leave out spin–orbit coupling.", "The remaining notes are on the crystal's structure and ground state.", "Few compounds of Pa have been made, so a missing competing phase is likelier than usual.", "A partly filled 5f shell has several states in r²SCAN, and a calculation can end in one that is up to 0.1 eV per atom above the lowest, with another gap and another ranking of the magnetic orders.", "The moments on protactinium are the spins alone, without the orbital moment, which opposes the spin and is usually as large or larger. The real moments on protactinium, and their order, may be quite different, or they may vanish.", "r²SCAN puts the filled 5f levels of protactinium too high and the empty ones too low, so the real gap may be much wider than r²SCAN's, as it was by 1.5 to 2 eV in our tests of three dioxides.", "With spin–orbit coupling a gap in r²SCAN+rVV10 is usually too narrow, so it needn't be nearer the real one than the gap without.", "r²SCAN+rVV10 can choose the wrong magnetic order, or give one to a crystal that really has none."], "caution": "The crystal's structure or ground state is in some doubt; see the notes after the results.", "values": {"is_altermagnet": false, "largest_spin_moment_within_a_sphere_μB": 0.94}, "structure": {"cell": {"a": 8.409, "c": 11.375}, "sites": [["Cs", "4b", 0, 0.5, 0], ["Pa", "2a", 0, 0, 0.2431], ["I", "2a", 0, 0, 0.5079], ["I", "8c", 0.255, 0.255, 0.2516], ["Cl", "2a", 0, 0, 0.0143]], "relaxed_in": "r²SCAN+rVV10", "starting_structure": "a calculated one from the Alexandria database"}, "ground_state": {"method": "r²SCAN+rVV10", "program": "dft", "energy_above_hull_meV_per_atom": 10, "magnetic_order": "antiferromagnetic", "kind_of_order_is_decided_in_this_method": false}, "notes_on_the_results": {"notes": ["It isn't an altermagnet, since a translation takes one spin's atoms to the other's, which makes the two spins' bands the same at every k-point. None of the orders that were searched is one.", "The remaining notes are on the crystal's structure and ground state.", "The magnetic order is undecided, since the lowest states are too close to rank with confidence. The spins lie 8.2 Å or more apart and hardly couple, so they would be paramagnetic at all but the lowest temperatures.", "The gap depends on the order: in r²SCAN+rVV10 and on the same k-points, another state, with a net moment of 1.0 μB per formula unit, has a gap that is 0.07 eV narrower."]}}